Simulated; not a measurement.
{"formula": "Mg4AuZn3", "space_group": "R-3m", "property": "relaxed structure and formation energy", "method": {"name": "r²SCAN", "program": "dft", "known_error": "On alloys and other crystals with few anions or none in our tests, it missed measured formation enthalpies by 0.05 eV per atom and volumes by 1.5% on average. Its competing phases and elements may have used any of our builds. Put on one zero, their energies agreed within 0.13 meV per atom in nine of ten, but about one magnetic run in fifty ended in another state."}, "notes": ["A learned potential took the relaxation's first steps, and DFT finished it. No distortion of lower symmetry was looked for, except any that an order of spins or orbitals brings, so the crystal may be unstable against one.", "The values with spin–orbit coupling rest on a further run, with no atom moved. All the others leave it out.", "The hull is built from a list of measured and predicted phases of these elements, in the same method. Most of those were relaxed by a learned potential and then loosely by DFT, which in a few left the potential's cell as it was.", "In our tests the cohesive energies of 22 transition metals missed by 0.4 eV per atom on average, and a compound carries its elements' errors in proportion.", "The states at the Fermi level are averaged over about 0.1 eV.", "A label such as Mg1 counts that element's sites, in the structure's order.", "The formation energy is relative to hcp Mg, fcc Au and hcp Zn.", "Our list of phases has no other structure of this formula, so none was compared."], "structure": {"cell": {"a": 4.612, "c": 22.564}, "sites": [["Mg", "6c", 0, 0, 0.1236], ["Mg", "6c", 0, 0, 0.3737], ["Au", "3a", 0, 0, 0], ["Zn", "3b", 0, 0, 0.5], ["Zn", "6c", 0, 0, 0.2472]], "relaxed_in": "r²SCAN", "before_relaxation": {"source": "a calculated one from the Alexandria database", "space_group": "R-3m", "cell": {"a": 4.677, "c": 22.699}, "sites": [["Mg", "6c", 0, 0, 0.1235], ["Mg", "6c", 0, 0, 0.3735], ["Au", "3a", 0, 0, 0], ["Zn", "3b", 0, 0, 0.5], ["Zn", "6c", 0, 0, 0.246]]}}, "values": {"formation_energy_eV_per_atom": -0.219, "energy_above_hull_meV_per_atom": 78, "cohesive_energy_eV_per_atom": 2.05, "band_gap_eV": 0.0, "states_at_fermi_level_per_eV_per_atom": 0.29, "unenhanced_sommerfeld_coefficient_mJ_per_K2_per_mol_of_atoms": 0.68, "density_g_per_cm3": 5.88, "volume_Å3_per_atom": 17.32, "magnetic_order": "none", "formation_energy_with_spin_orbit_eV_per_atom": -0.224, "band_gap_with_spin_orbit_eV": 0.0, "states_at_fermi_level_with_spin_orbit_per_eV_per_atom": 0.29, "dimensions_of_bonding": 3, "is_polar": false, "nearest_neighbours_Å": {"Mg–Au": 2.79, "Mg–Zn": 2.79}, "neighbours": {"Mg1": "1 Au at 2.79 Å, 7 Zn (4 at 2.79 and 3 at 2.83 Å) and 6 Mg (3 at 3.26 and 3 at 3.30 Å)", "Mg2": "3 Au at 2.81 Å, 5 Zn (2 at 2.85 and 3 at 2.86 Å) and 6 Mg (3 at 3.23 and 3 at 3.26 Å)", "Au": "8 Mg (2 at 2.79 and 6 at 2.81 Å) and 6 Zn at 3.30 Å", "Zn1": "8 Mg (6 at 2.83 and 2 at 2.85 Å) and 6 Zn at 3.22 Å", "Zn2": "8 Mg (4 at 2.79, 1 at 2.85 and 3 at 2.86 Å), 3 Zn at 3.22 Å and 3 Au at 3.30 Å"}, "lowest_mixture_of_other_formulas": [{"formula": "MgZn2", "space_group": "P6_3/mmc", "share_of_atoms": 0.562, "formation_energy_eV_per_atom": -0.165, "structure_is_from": "the Materials Project"}, {"formula": "Mg3Au", "space_group": "P-3c1", "share_of_atoms": 0.25, "formation_energy_eV_per_atom": -0.434, "structure_is_from": "the Materials Project"}, {"formula": "Mg2Au", "space_group": "Pnma", "share_of_atoms": 0.188, "formation_energy_eV_per_atom": -0.512}], "energy_above_that_mixture_meV_per_atom": 78}, "notes_on_the_results": {"notes": ["No lower state came from starting with parallel spins."]}, "run_times": {"relaxation_and_ground_state": ["The learned potential PET-MAD, first guess at the structure, which DFT may not use (8 atoms): 10 s on 4 vCPUs (AMD EPYC).", "r²SCAN single point, 5 runs (8 atoms): from 9 s (256 k-points, light settings) to 22 s (864 k-points) on 4 vCPUs (Intel Xeon), summing to 75 s.", "r²SCAN relaxation (8 atoms, 256 k-points, 5 steps): 20 s on 4 vCPUs (Intel Xeon).", "r²SCAN single point with band energies (8 atoms, 392 k-points, bands at 154 k-points): 31 s on 4 vCPUs (Intel Xeon).", "r²SCAN single point with density of states (8 atoms, 196 k-points, 1,568-point k-mesh for the density of states): 18 s on 4 vCPUs (Intel Xeon).", "r²SCAN+SOC single point with density of states (8 atoms, 196 k-points, 1,568-point k-mesh for the density of states): 17 s on 16 vCPUs (AMD EPYC).", "Together these used 15 vCPU-minutes."]}}